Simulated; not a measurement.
{"formula": "Ca10Ge6F", "space_group": "I-42m", "property": "orbital make-up of the electronic states", "method": {"name": "r²SCAN, with Löwdin's projections of the states", "program": "our DFT code", "known_error": "In our tests on 61 crystals, our DFT code and VASP agreed within 0.05 eV on a centre and 1 point on a share nine times in ten, but another choice of orbitals often changes a share by 10 to 60% of itself, and typically moves a centre by 0.1 eV, or by 0.3 for an early metal's d and 0.7 for a metal's p."}, "notes": ["Our DFT code projects the states on free atoms' orbitals, made orthogonal by Löwdin's method, and our own script averages over energy, so counts and shares are approximate.", "A shell's centre is the mean energy of the middle 80% of its filled states, over all its element's atoms, and its marks are the means around their 10% and 90% points. Its count includes its share of the bonds, so a formally empty shell has one too.", "What a shell has below the lowest energy that is counted, as in the 2s bands of N, O and F, is left out, so its count can be short.", "Energies are from the Fermi level, and states are counted down to −12 eV, or −17 for Ge 4s. A shell may have gaps between its marks, so its centre is a mean and needn't be a level. Weight in a distant band can pull a mark far out, and the centre too.", "Densities of states are of both spins, and are converged to about 5%, except beside narrow peaks and in dips. Those at the Fermi level are averaged over about 0.1 eV, so beside a steep edge they take in its tail.", "The rest of the states lies in shells that aren't named, such as most elements' outer s, or in no orbital, as between the atoms. Most metals' empty p shells aren't projected on, so their neighbours' counts and shares take in part of that weight.", "The empty d shell of Ca is projected on for the shares, and not for the counts.", "The d shell of Ca is wide enough to take in part of the neighbours' states, so its weight at the Fermi level can be too high."], "caution": "The crystal's structure or ground state is in some doubt; see the notes after the results.", "structure": {"cell": {"a": 7.721, "c": 14.531}, "sites": [["Ca", "4d", 0, 0.5, 0.25], ["Ca", "8i", 0.1665, 0.1665, 0.1017], ["Ca", "8i", 0.1791, 0.1791, 0.3896], ["Ge", "4c", 0, 0.5, 0], ["Ge", "8i", 0.1172, 0.1172, 0.7466], ["F", "2a", 0, 0, 0]], "relaxed_in": "r²SCAN", "starting_structure": "a calculated one from the Materials Project"}, "values": {"filled_shells": {"Ge 4s": {"electrons_per_atom": 1.7, "centre_eV": -7.55, "lower_mark_eV": -9.1, "upper_mark_eV": -5.5}, "Ge 4p": {"electrons_per_atom": 4.1, "centre_eV": -1.3, "lower_mark_eV": -2.9, "upper_mark_eV": -0.2}, "F 2p": {"electrons_per_atom": 5.8, "centre_eV": -7.17, "lower_mark_eV": -7.4, "upper_mark_eV": -7.0}}, "states_at_the_fermi_level_per_eV_per_atom": 0.7, "mean_states_per_eV_per_atom_in_ranges_from_the_fermi_level": {"−1.5 to 0 eV": 0.77, "−0.3 to 0 eV": 0.8, "0 to 0.3 eV": 0.21, "0 to 1.5 eV": 0.2}, "shares_at_the_fermi_level_percent": {"Ge 4p": 58, "Ca 3d": 39, "the rest": 3}, "states_at_the_fermi_level_per_eV_per_atom_of_its_element": {"Ca 3d": 0.46, "Ge 4s": 0.003, "Ge 4p": 1.16, "F 2p": 0.012}}, "ground_state": {"method": "r²SCAN", "program": "our DFT code", "energy_above_hull_meV_per_atom": 3, "magnetic_order": "ferromagnetic", "kind_of_order_is_decided_in_this_method": false}, "notes_on_the_results": {"notes": ["Within 1.5 eV of the Fermi level the density of states, per eV and atom and averaged over about 0.1 eV, is highest (1.06) at −0.75 eV. It stays above half of that from −1.53 to −0.53 eV, which reaches beyond those 1.5 eV. Within 1.5 eV of the Fermi level it is lowest (0.029) at +0.30 eV.", "The remaining notes are on the crystal's structure and ground state.", "The magnetic order is undecided, since no order with opposed spins was tried. DFT often gives a metal weak moments that the real one lacks, so this one's may not be real."]}, "run_times": {"this_property": ["Our DFT code, r²SCAN single point with density of states, 4 runs (17 atoms, 10×10×10 k-mesh for the density of states, spin-polarised): from 2.7 min (5×5×5 k-mesh) to 4.5 min (8×8×8 k-mesh) on 16 vCPUs (AMD EPYC), summing to 14 min.", "Of these, the runs added for the analysis of the shells (methods run: r²SCAN) used 2.1 vCPU-hours.", "Of these, the runs added for the analysis of the Fermi level (methods run: r²SCAN) used 1.8 vCPU-hours.", "A calculation may also rest on runs that weren't added for it."]}}